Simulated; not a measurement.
{"formula": "TiFeRhAl", "space_group": "F-43m", "property": "point defect", "of": {"defect": "Ti vacancy"}, "method": {"name": "r²SCAN supercell at one k-point, searched from several starting structures in PBEsol, corrected for its size, and set against HSE06's band edges", "program": "VASP 6.6.1, with our DFT code for the band edges and the permittivity, and pydefect 0.10.1 for the correction"}, "notes": ["This method has missed carriers that trap themselves on low-spin Co in its oxides, so it may miss one on Fe and Rh here, and a level near a band edge may in truth be deeper.", "The remaining notes are on the crystal's structure and ground state.", "In an intermetallic compound, boride, carbide or silicide of a transition metal, the gap in r²SCAN can be too wide as well as too narrow."], "caution": "Some of these results are doubtful; see the notes after them.", "values": {"host_band_gap_eV": 1.29, "stable_charges": null, "transition_levels": [{"charges": "+1/0", "above_valence_band_eV": null, "below_conduction_band_eV": null}, {"charges": "0/-2", "above_valence_band_eV": null, "below_conduction_band_eV": null}], "formation_energy_with_fermi_level_at_valence_band_top_eV": {"+1": 3.02, "0": null, "-2": 5.2}, "formation_energy_with_fermi_level_in_mid_gap_eV": null, "growth_for_these_energies": {"favours_the_defect": "most", "chemical_potentials_from_elements_at_0_K_eV": {"Ti": -0.5}, "in_equilibrium_with": ["solid RhAl from the Materials Project", "solid TiFe₂ (structure by analogy)"]}, "opposite_growth": {"chemical_potentials_from_elements_at_0_K_eV": {"Ti": -0.28}, "in_equilibrium_with": ["solid TiFe₂ (structure by analogy)", "solid Ti₁₃Rh₈Al₉ (structure by analogy)", "solid Rh₂TiAl from OQMD"], "adds_to_formation_energy_eV": 0.22}, "unpaired_electrons": {"+1": 3, "0": 0, "-2": 0}}, "structure": {"cell": {"a": 5.924}, "sites": [["Ti", "4a", 0, 0, 0], ["Fe", "4c", 0.25, 0.25, 0.25], ["Rh", "4d", 0.75, 0.75, 0.75], ["Al", "4b", 0.5, 0.5, 0.5]], "relaxed_in": "r²SCAN", "starting_structure": "a calculated one from the Open Quantum Materials Database"}, "ground_state": {"method": "r²SCAN", "program": "our DFT code", "energy_above_hull_meV_per_atom": 0, "magnetic_order": "none"}, "notes_on_the_results": {"notes": ["Charges from +2 to −2 were calculated, in a supercell of 64 atoms whose images lie 10.3 Å apart. There, at one mean-value k-point, away from Γ, VASP relaxed 16 defect structures with PBEsol, and then, with r²SCAN, the best at each charge that the defect held. A relaxation stops, often at its first step in the second functional, once it is predicted to gain under 4 meV more in the first or 8 meV in the second, and that gain is counted. One that runs out of steps may have up to 50 meV left. The size correction (after Kumagai and Oba) uses a static permittivity of 54. Across a direct gap of only 0.40 eV that permittivity may be too large, and so the correction too small.", "Aligned by the mean electrostatic potential, HSE06's valence-band top lies 0.39 eV below r²SCAN's, and its conduction-band bottom 0.53 eV above r²SCAN's, whose gap is 0.37 eV with the supercell's settings. Unless it is said below, a deep level stays put while those edges move, so its depth changes by that edge's shift.", "At a charge of +1 the hole has a wide orbital made of the band's own states, so that hole's energy is counted from the valence-band top, and moves with it from r²SCAN to HSE06.", "At a charge of +1, with three unpaired electrons and 52% of the atoms' spin on seven Fe, its 4 nearest Fe (at first 2.57 Å away) move about 0.15 Å inwards, its 4 nearest Rh (at first 2.57 Å away) move by under 0.05 Å on average, and its 6 nearest Al (at first 2.96 Å away) move by under 0.05 Å on average. At a charge of −2, its 4 nearest Fe (at first 2.57 Å away) move by under 0.05 Å on average, its 4 nearest Rh (at first 2.57 Å away) move about 0.05 Å inwards, and its 6 nearest Al (at first 2.96 Å away) move about 0.05 Å inwards.", "These further numbers aren't settled. By r²SCAN's own states, at +2, +1, 0 and −2, (+1/−2) lies 0.57 eV below the conduction-band bottom. A carrier in a wide orbital is counted from its band edge there, and moves with it from r²SCAN to HSE06. The energy of so spread a hole depends on the cell. At its one k-point, the perfect crystal's highest filled level lies 0.29 eV below the valence-band top. With a calculated band mass of 0.55 free-electron masses, a hydrogen-like model would bind the hole at a charge of −1 by roughly 0.01 eV.", "The charge 0 may be stable, since it gives way only to a state with a further hole in a wide orbital, which so small a cell favours. So its energy and levels aren't settled. That charge may be the lowest in mid-gap, so the energy there isn't settled. A charge of −1 may be stable too, since there is only a bound on its energy.", "These numbers aren't settled, and are only for information. The charges that came out stable are +1 and −2. With the Fermi level at the valence-band top, the formation energy came out at 4.26 eV at a charge of 0. Counted from the valence-band top, the runs put the level (+1/−2) at 0.72 eV. In mid-gap the formation energy came out at 3.67 eV.", "Its structure at a charge of 0 isn't described here, and may differ by bonds that are broken or made. Each charge's spin was chosen at a k-point that splits degenerate levels, and in PBEsol unless another came close there, so a higher one may be the true one. HSE06 may make the gap of a non-magnetic compound of Fe far too wide, as it does pyrite's by over 1 eV, so levels may lie nearer one edge or both than is given. The edges' error also passes into the formation energies of charged states, and of those with a shallow or localised carrier."], "on_the_method": {"known_error": "This sort of defect wasn't checked systematically, but donors' levels deeper than 0.1 eV were 0.4 eV from measured ones on average, and anion vacancies' 0.6 eV; formation energies were 0.5 eV off for Schottky and Frenkel pairs, nearly all in halides, and a like calculation of neutral oxygen vacancies was 0.8 eV off."}}, "run_times": {"this_property": ["Our DFT code, r²SCAN single point (4 atoms, 6×6×6 k-mesh): 3 s on 4 vCPUs (AMD EPYC).", "Our DFT code, HSE06 single point with band energies (4 atoms, 7×7×7 k-mesh, bands at 3 k-points): 51 s on 16 vCPUs (Intel Xeon).", "Our DFT code, r²SCAN single point with band energies (4 atoms, 7×7×7 k-mesh, bands at 4 k-points): 7 s on 4 vCPUs (Intel Xeon).", "Our DFT code, r²SCAN DFPT Γ-point phonons, permittivity and Born charges with their ground state (4 atoms, 9×9×9 k-mesh, 14×14×14 k-mesh for the density and further k-points of its own for the field's response): 73 s on 4 vCPUs (AMD EPYC).", "pydefect, finite-size charge corrections, 17 runs: 2 to 3 s each on 4 vCPUs (AMD EPYC), summing to 39 s.", "Its runs, timed or not, include those on the perfect crystal, and any on an element, but not those behind its hull of competing phases."]}}